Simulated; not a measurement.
{"formula": "GdOs2B2", "space_group": "Fddd", "property": "orbital make-up of the electronic states", "method": {"name": "r²SCAN, with Löwdin's projections of the states", "program": "our DFT code", "known_error": "In our tests on 61 crystals, our DFT code and VASP agreed within 0.05 eV on a centre and 1 point on a share nine times in ten, but another choice of orbitals often changes a share by 10 to 60% of itself, and typically moves a centre by 0.1 eV, or by 0.3 for an early metal's d and 0.7 for a metal's p."}, "notes": ["Our DFT code projects the states on free atoms' orbitals, made orthogonal by Löwdin's method, and our own script averages over energy, so counts and shares are approximate.", "A shell's centre is the mean energy of the middle 80% of its filled states, over all its element's atoms, and its marks are the means around their 10% and 90% points. Its count includes its share of the bonds, so a formally empty shell has one too.", "r²SCAN puts Gd's filled 4f states about 3 eV too high, and its empty ones too low.", "Energies are from the Fermi level, and states are counted down to −12 eV, or −17 for Gd 5d and B 2p. A shell may have gaps between its marks, so its centre is a mean and needn't be a level. Weight in a distant band can pull a mark far out, and the centre too.", "Densities of states are of both spins, and are converged to about 5%, except beside narrow peaks and in dips. Those at the Fermi level are averaged over about 0.1 eV, so beside a steep edge they take in its tail.", "The rest of the states lies in shells that aren't named, such as most elements' outer s, or in no orbital, as between the atoms. Most metals' empty p shells aren't projected on, so their neighbours' counts and shares take in part of that weight.", "The d shell of Gd is wide enough to take in part of the neighbours' states, so its weight in the filled states and at the Fermi level can be too high.", "These states are calculated without spin–orbit coupling, which would split Gd 4f and Os 5d.", "The remaining notes are on the crystal's structure and ground state.", "r²SCAN can choose the wrong magnetic order in a metal."], "caution": "The crystal's structure or ground state is in some doubt; see the notes after the results.", "structure": {"origin_choice": 2, "cell": {"a": 6.674, "b": 8.958, "c": 9.835}, "sites": [["Gd", "8a", 0.125, 0.125, 0.125], ["Os", "16g", 0.125, 0.125, 0.4867], ["B", "16f", 0.125, 0.4359, 0.125]], "relaxed_in": "r²SCAN", "starting_structure": "a calculated one from the Materials Project"}, "values": {"filled_shells": {"Gd 5d": {"electrons_per_atom": 1.9, "centre_eV": -2.89, "lower_mark_eV": -7.5, "upper_mark_eV": -0.7}, "Gd 4f": {"electrons_per_atom": 7.1, "centre_eV": -4.94, "lower_mark_eV": -5.0, "upper_mark_eV": -4.8}, "Os 5d": {"electrons_per_atom": 6.9, "centre_eV": -3.0, "lower_mark_eV": -6.3, "upper_mark_eV": -0.7}, "B 2p": {"electrons_per_atom": 2.5, "centre_eV": -3.76, "lower_mark_eV": -6.0, "upper_mark_eV": -1.6}}, "states_at_the_fermi_level_per_eV_per_atom": 0.29, "mean_states_per_eV_per_atom_in_ranges_from_the_fermi_level": {"−1.5 to 0 eV": 0.63, "−0.3 to 0 eV": 0.42, "0 to 0.3 eV": 0.28, "0 to 1.5 eV": 0.34}, "shares_at_the_fermi_level_percent": {"Os 5d": 66, "Gd 5d": 12, "B 2p": 12, "Gd 4f": 1, "the rest": 9}, "states_at_the_fermi_level_per_eV_per_atom_of_its_element": {"Gd 5d": 0.17, "Gd 4f": 0.022, "Os 5d": 0.48, "B 2p": 0.085}}, "ground_state": {"method": "r²SCAN", "program": "our DFT code", "energy_above_hull_meV_per_atom": 0, "magnetic_order": "ferromagnetic", "kind_of_order_is_decided_in_this_method": false}, "notes_on_the_results": {"notes": ["Within 1.5 eV of the Fermi level the density of states, per eV and atom and averaged over about 0.1 eV, is highest (0.93) at −0.75 eV. Within 1.5 eV of the Fermi level it is lowest (0.24) at +0.55 eV.", "The remaining notes are on the crystal's structure and ground state.", "The magnetic order is undecided, since the lowest states are too close to rank with confidence."]}, "run_times": {"this_property": ["Our DFT code, r²SCAN single point with density of states (10 atoms, 8×8×8 k-mesh, 14×14×14 k-mesh for the density of states, spin-polarised): 77 s on 16 vCPUs (AMD EPYC)."]}}